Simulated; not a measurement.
{"formula": "Sr3Co2O4Cl2", "space_group": "I4/mmm", "property": "band gap and magnetic moments under pressure", "method": {"name": "r²SCAN+U (U = 2.3 eV on Co), from cells of slightly less and more volume with the shape and atoms relaxed, at 0 K", "program": "dft", "known_error": "In our tests of r²SCAN on nine mostly stiff crystals without moments, the gap's dE/d ln V was on average 1.0 eV from the measured one and its dE/dP 7 meV per GPa, though a soft crystal's error per GPa can be many times that, and those tests say nothing of a magnet's slopes."}, "notes": ["The remaining notes are on the crystal's structure and ground state.", "In our tests on oxides, the gap in r²SCAN with a U missed measured ones by 0.5 eV on average, and was about as often too wide as too narrow.", "r²SCAN+U can choose the wrong magnetic order, or give one to a crystal that really has none."], "caution": "Some of these results are doubtful; see the notes after them.", "values": {"gap_slope_with_pressure_meV_per_GPa": -8.1, "gap_slope_with_log_volume_eV": 0.52, "least_direct_gap_slope_with_log_volume_eV": 1.1, "log_moment_slope_with_log_volume": 0.06, "hydrostatic_bulk_modulus_GPa": 64.0}, "structure": {"cell": {"a": 4.013, "c": 22.365}, "sites": [["Sr", "2a", 0, 0, 0], ["Sr", "4e", 0, 0, 0.1505], ["Co", "4e", 0, 0, 0.4249], ["O", "8g", 0, 0.5, 0.0768], ["Cl", "4e", 0, 0, 0.2973]], "relaxed_in": "r²SCAN+U (U = 2.3 eV on Co)", "starting_structure": "a calculated one from the Materials Project"}, "ground_state": {"method": "r²SCAN+U", "program": "dft", "energy_above_hull_meV_per_atom": 26, "band_gap_eV": 2.0, "magnetic_order": "antiferromagnetic"}, "notes_on_the_results": {"notes": ["With 2% less and more volume (steps of 0.02 in ln V), and the shape and atoms relaxed, in the same magnetic order, the pressure changes by +1.43 and −1.13 GPa, which is a bulk modulus of 64.0 GPa. Each 1% of volume changes a by 0.16% and c by 0.68%.", "The r²SCAN+U gap changes by −10 meV when squeezed and by +11 meV when stretched, so dE/d ln V is 0.52 eV and dE/dP is −8.1 meV per GPa.", "The least direct gap changes by −23 meV when squeezed and by +21 meV when stretched, so its dE/d ln V is 1.10 eV and its dE/dP is −17.2 meV per GPa.", "The integral of the spin density's size, which is 0.51 μB per atom, changes by −0.12% when squeezed and by +0.12% when stretched, so d ln m/d ln V is 0.06.", "A slope of under 1 eV in the volume is within the method's error, so even its sign is unsure."]}, "run_times": {"this_property": ["r²SCAN+U relaxation in a fixed cell, 8 runs (22 atoms, 100 k-points, spin-polarised): from 49 s (4 steps) to 71 s (5 steps) on 16 vCPUs (AMD EPYC), summing to 7.8 min.", "r²SCAN+U single point with band energies, 3 runs (22 atoms, 100 k-points, spin-polarised): from 40 s to 44 s (both of those: bands at 32 k-points) on 16 vCPUs (AMD EPYC), summing to 2.1 min.", "Together these used 2.7 vCPU-hours."]}}